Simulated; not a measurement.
{"formula": "HfTiSi2O8", "space_group": "I-4m2", "property": "relaxed structure and formation energy", "method": {"name": "r²SCAN", "program": "dft", "known_error": "On oxides and halides in our tests, it missed measured formation enthalpies by 0.07 eV per atom and volumes by 1% on average. Its competing phases and elements may have used any of our builds. Put on one zero, their energies agreed within 0.13 meV per atom in nine of ten, but about one magnetic run in fifty ended in another state."}, "notes": ["A learned potential took the relaxation's first steps, and DFT finished it. No distortion of lower symmetry was looked for, except any that an order of spins or orbitals brings, so the crystal may be unstable against one.", "The values with spin–orbit coupling rest on a further run, with no atom moved. All the others leave it out.", "The hull is built from a list of measured and predicted phases of these elements, in the same method. Most of those were relaxed by a learned potential and then loosely by DFT, which in a few left the potential's cell as it was.", "In our tests the cohesive energies of 22 transition metals missed by 0.4 eV per atom on average, and a compound carries its elements' errors in proportion.", "A label such as Si1 counts that element's sites, in the structure's order.", "The formation energy is relative to hcp Hf, ω-Ti (lower in r²SCAN than its usual form), diamond Si and O₂ molecules.", "Our list of phases has no other structure of this formula, so none was compared.", "The gap in r²SCAN is typically 20 to 30% too narrow, by our tests."], "structure": {"cell": {"a": 6.449, "c": 5.921}, "sites": [["Hf", "2a", 0, 0, 0], ["Ti", "2c", 0, 0.5, 0.25], ["Si", "2b", 0, 0, 0.5], ["Si", "2d", 0, 0.5, 0.75], ["O", "8i", 0.1911, 0, 0.6799], ["O", "8i", 0.3166, 0, 0.0649]], "relaxed_in": "r²SCAN", "before_relaxation": {"source": "a calculated one from the Alexandria database", "space_group": "I-4m2", "cell": {"a": 6.503, "c": 5.963}, "sites": [["Hf", "2a", 0, 0, 0], ["Ti", "2c", 0, 0.5, 0.25], ["Si", "2b", 0, 0, 0.5], ["Si", "2d", 0, 0.5, 0.75], ["O", "8i", 0.1902, 0, 0.6817], ["O", "8i", 0.3164, 0, 0.0642]]}}, "values": {"formation_energy_eV_per_atom": -3.234, "energy_above_hull_meV_per_atom": 79, "cohesive_energy_eV_per_atom": 6.83, "band_gap_eV": 2.96, "gap_is_direct": false, "least_direct_gap_eV": 3.06, "density_g_per_cm3": 5.54, "volume_Å3_per_atom": 10.26, "magnetic_order": "none", "formation_energy_with_spin_orbit_eV_per_atom": -3.232, "band_gap_with_spin_orbit_eV": 2.96, "least_direct_gap_with_spin_orbit_eV": 3.06, "dimensions_of_bonding": 3, "is_polar": false, "nearest_neighbours_Å": {"Si–O": 1.61, "Ti–O": 2.03, "Hf–O": 2.08}, "neighbours": {"Hf": "8 O (4 at 2.08 and 4 at 2.26 Å)", "Ti": "8 O (4 at 2.03 and 4 at 2.21 Å)", "Si1": "4 O at 1.63 Å [SiO₄ tetrahedron, angles 98 to 115°]", "Si2": "4 O at 1.61 Å [SiO₄ tetrahedron, angles 94 to 118°]", "O1": "1 Si at 1.63 Å, 1 Ti at 2.03 Å and 1 Hf at 2.26 Å", "O2": "1 Si at 1.61 Å, 1 Hf at 2.08 Å and 1 Ti at 2.21 Å"}, "shortest_distances_of_other_pairs_Å": {"Hf–Si": 2.96, "Ti–Si": 2.96, "Hf–Ti": 3.55, "Si–Si": 3.55}, "lowest_mixture_of_other_formulas": [{"formula": "HfSiO4", "space_group": "I4_1/amd", "share_of_atoms": 0.5, "formation_energy_eV_per_atom": -3.451, "structure_is_from": "the Materials Project"}, {"formula": "SiO2", "space_group": "P3_221", "share_of_atoms": 0.25, "formation_energy_eV_per_atom": -3.021, "structure_is_from": "the Materials Project"}, {"formula": "TiO2", "space_group": "I4_1/amd", "share_of_atoms": 0.25, "formation_energy_eV_per_atom": -3.326, "structure_is_from": "the Materials Project"}], "energy_above_that_mixture_meV_per_atom": 79}, "notes_on_the_results": {"notes": ["Through its 8 O, Hf shares edges with 4 Ti and 2 Si, and corners with 4 Si. Through its 8 O, Ti shares edges with 4 Hf and 2 Si, and corners with 4 Si. Through its 4 O, Si1 shares edges with 2 Hf, and corners with 4 Ti. Through its 4 O, Si2 shares edges with 2 Ti, and corners with 4 Hf.", "The TiO₂ in the mixture lies 14 meV per atom below its usual form, which is in space group P4_2/mnm (COD 9001681).", "No moments survive from a start with parallel spins.", "The band gap is indirect, from Γ to the zone-boundary point k = (0.5, 0.5, 0). The least direct gap lies at Γ. Here k is in the reciprocal axes of the conventional cell."]}, "run_times": {"relaxation_and_ground_state": ["The learned potential PET-MAD, first guess at the structure, which DFT may not use (12 atoms): 13 s on 4 vCPUs (AMD EPYC).", "r²SCAN single point, 3 runs (12 atoms): from 6 s (45 k-points) to 13 s (7×7×7 k-mesh) on 4 vCPUs (AMD EPYC), summing to 30 s.", "r²SCAN relaxation (12 atoms, 72 k-points, 6 steps): 13 s on 4 vCPUs (AMD EPYC).", "r²SCAN single point with band energies, 3 runs (12 atoms, 72 k-points): from 9 s (bands at 22 k-points) to 13 s (bands at 60 k-points) on 4 vCPUs (AMD EPYC), summing to 31 s.", "r²SCAN+SOC single point with band energies (12 atoms, 45 k-points, bands at 10 k-points): 14 s on 4 vCPUs (AMD EPYC).", "Together these used 6.7 vCPU-minutes."]}}